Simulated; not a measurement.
{"formula": "Cs3NaAg2Bi2", "space_group": "Pm", "property": "band gap", "method": {"name": "HSE06, without phonons or spin–orbit coupling, but for the values that name the coupling", "program": "dft", "known_error": "In our tests on 56 compounds of Tl, Pb or Bi, HSE06 without spin–orbit coupling missed the measured gap by 0.5 eV on average, and was usually too wide."}, "notes": ["The change that spin–orbit coupling makes to the gap is from HSE06 made self-consistent with it.", "In our tests on 16 gaps under 4 eV, HSE06 with the coupling was 0.2 eV narrower than measured on average, and it can be 1 eV narrower in an ionic crystal.", "Coordinates of k are in the reciprocal axes of the conventional cell."], "values": {"band_gap_eV": 1.2, "gap_type": "indirect", "valence_top_at": "zone-boundary point k = (0.5, 0.5, 0)", "conduction_bottom_at": "Γ", "least_direct_gap_eV": 1.27, "least_direct_gap_at": "Γ", "band_gap_with_spin_orbit_eV": 0.8, "least_direct_gap_with_spin_orbit_eV": 0.99}, "structure": {"cell": {"a": 6.752, "b": 6.307, "c": 7.613, "beta": 103.29}, "sites": [["Cs", "1a", 0, 0, 0], ["Cs", "1a", 0.3778, 0, 0.6807], ["Cs", "1b", 0.126, 0.5, 0.3522], ["Na", "1b", 0.7357, 0.5, 0.6438], ["Ag", "2c", 0.5721, 0.2344, 0.2018], ["Bi", "1a", 0.8252, 0, 0.4727], ["Bi", "1b", 0.3874, 0.5, 0.9246]], "relaxed_in": "r²SCAN+rVV10", "starting_structure": "a calculated one from the Open Quantum Materials Database"}, "ground_state": {"method": "r²SCAN+rVV10", "program": "dft", "energy_above_hull_meV_per_atom": 46, "band_gap_eV": 1.05, "band_gap_with_spin_orbit_eV": 0.73, "magnetic_order": "none"}, "run_times": {"this_property": ["HSE06 single point with band energies, 2 runs (8 atoms): 21 s (18 k-points, bands at 3 k-points) and 48 s (54 k-points, bands at 9 k-points) on 16 vCPUs (Intel Xeon).", "HSE06+SOC single point with band energies (8 atoms, 18 k-points, bands at 3 k-points): 1.8 min on 16 vCPUs (AMD EPYC).", "Together these used 48 vCPU-minutes."]}}